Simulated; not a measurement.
{"formula": "ScBe5", "space_group": "P6/mmm", "property": "electric field gradients and quadrupole couplings", "method": {"name": "r²SCAN", "program": "dft", "known_error": "In our tests on 74 crystals, 83 quadrupole couplings of various elements lay typically 10% from the measured ones, and within 25% four times in five, though small ones can be far off."}, "notes": ["The gradients are for atoms at rest. Vzz is the tensor's principal value of largest size. A coupling is the size of eQVzz/h, for the isotope's tabulated quadrupole moment Q (Stone, IAEA, INDC(NDS)-0833, 2021). A site's number counts its element's sites in the structure's order."], "structure": {"cell": {"a": 4.533, "c": 3.508}, "sites": [["Sc", "1a", 0, 0, 0], ["Be", "2c", "1/3", "2/3", 0], ["Be", "3g", 0.5, 0, 0.5]], "relaxed_in": "r²SCAN", "starting_structure": "a calculated one from the Materials Project"}, "values": {"sites": {"Sc": {"Vzz_1e21_V_per_m2": 1.06, "asymmetry": 0.0, "Vzz_axis": "along c", "isotope": "45Sc", "quadrupole_coupling_size_MHz": 5.65, "highest_NQR_line_MHz": 1.21}, "Be1": {"Vzz_1e21_V_per_m2": -0.23, "asymmetry": 0.0, "isotope": "9Be", "quadrupole_coupling_size_MHz": 0.293, "highest_NQR_line_MHz": 0.146}, "Be2": {"Vzz_1e21_V_per_m2": 0.03}}}, "ground_state": {"method": "r²SCAN", "program": "dft", "energy_above_hull_meV_per_atom": 0, "magnetic_order": "none"}, "notes_on_the_results": {"notes": ["At Be1 and Be2, a coarser mesh of k-points may change the gradient by up to a quarter, or by 0.04 × 10²¹ V/m² where it is small.", "At Be2 the asymmetry comes out as 0.05, and 9Be's coupling and highest NQR line as 0.042 and 0.021 MHz. Only Vzz is given as a value, and it shows only that the gradient is near zero, since in a metal so small a one may be mostly the k-mesh's noise."]}, "run_times": {"this_property": ["r²SCAN single point with electric field gradients, 2 runs (6 atoms): 8 s (3,528 k-points) and 12 s (7,452 k-points) on 4 vCPUs (AMD EPYC)."]}}